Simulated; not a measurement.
{"formula": "SiO2", "space_group": "P1", "property": "orbital make-up of the electronic states", "method": {"name": "r²SCAN, with Löwdin's projections of the states", "program": "our DFT code", "known_error": "In our tests on 61 crystals, our DFT code and VASP agreed within 0.05 eV on a centre and 1 point on a share nine times in ten, but another choice of orbitals often changes a share by 10 to 60% of itself, and typically moves a centre by 0.1 eV, or by 0.3 for an early metal's d and 0.7 for a metal's p."}, "notes": ["Our DFT code projects the states on free atoms' orbitals, made orthogonal by Löwdin's method, and our own script averages over energy, so counts and shares are approximate.", "A shell's centre is the mean energy of the middle 80% of its filled states, over all its element's atoms, and its marks are the means around their 10% and 90% points. Its count includes its share of the bonds, so a formally empty shell has one too.", "What a shell has below the lowest energy that is counted, as in the 2s bands of N, O and F, is left out, so its count can be short.", "Energies are from the valence-band top, and states are counted down to −12 eV. A shell may have gaps between its marks, so its centre is a mean and needn't be a level. Weight in a distant band can pull a mark far out, and the centre too.", "The shares of the highest filled and the lowest empty state are means over any states that are degenerate with them. Those within 0.3 eV can differ, since a flatter band nearby can outweigh that state.", "The remaining notes are on the crystal's structure and ground state.", "The gap in r²SCAN is typically 20 to 30% too narrow, by our tests."], "caution": "Some of these results are doubtful; see the notes after them.", "structure": {"cell": {"a": 8.614, "b": 8.653, "c": 16.478, "alpha": 91.14, "beta": 90.11, "gamma": 119.79}, "sites": [["Si", "1a", 0, 0, 0], ["Si", "1a", 0.0088, 0.3514, 0.5942], ["Si", "1a", 0.0187, 0.3397, 0.0716], ["Si", "1a", 0.0308, 0.024, 0.5396], ["Si", "1a", 0.291, 0.0083, 0.2597], ["Si", "1a", 0.2974, 0.6857, 0.3318], ["Si", "1a", 0.3263, 0.6816, 0.8344], ["Si", "1a", 0.3334, 0.0289, 0.7813], ["Si", "1a", 0.3309, 0.0062, 0.0718], ["Si", "1a", 0.3404, 0.6811, 0.5188], ["Si", "1a", 0.3618, 0.6782, 0.0213], ["Si", "1a", 0.3751, 0.0256, 0.5933], ["Si", "1a", 0.6367, 0.6683, 0.7477], ["Si", "1a", 0.6439, 0.3714, 0.8508], ["Si", "1a", 0.6415, 0.3351, 0.3139], ["Si", "1a", 0.6561, 0.7002, 0.2923], ["Si", "1a", 0.6761, 0.6625, 0.5602], ["Si", "1a", 0.6782, 0.3665, 0.0387], ["Si", "1a", 0.6874, 0.3321, 0.5014], ["Si", "1a", 0.695, 0.7016, 0.1048], ["Si", "1a", 0.9663, 0.3547, 0.7808], ["Si", "1a", 0.9669, 1.0022, 0.8126], ["Si", "1a", 0.9815, 0.3415, 0.2582], ["Si", "1a", 0.9881, 0.0307, 0.3524], ["O", "1a", 0.0228, 0.2074, 0.8001], ["O", "1a", 0.0303, 0.3102, 0.1673], ["O", "1a", 0.0613, 0.069, 0.4446], ["O", "1a", 0.0663, 0.2, 0.5906], ["O", "1a", 0.0652, 0.2064, 0.0215], ["O", "1a", 0.1038, 0.9684, 0.2983], ["O", "1a", 0.1113, 0.5452, 0.2879], ["O", "1a", 0.1169, 0.5455, 0.8172], ["O", "1a", 0.1239, 0.9686, 0.7796], ["O", "1a", 0.16, 0.5422, 0.0488], ["O", "1a", 0.1697, 0.9636, 0.5706], ["O", "1a", 0.1661, 0.9652, 0.0116], ["O", "1a", 0.1771, 0.5408, 0.5723], ["O", "1a", 0.2592, 0.9676, 0.1635], ["O", "1a", 0.2683, 0.6808, 0.4285], ["O", "1a", 0.3577, 0.8822, 0.2997], ["O", "1a", 0.3646, 0.8824, 0.8257], ["O", "1a", 0.3818, 0.6589, 0.925], ["O", "1a", 0.4066, 0.0527, 0.6899], ["O", "1a", 0.4101, 0.8791, 0.0451], ["O", "1a", 0.4212, 0.8755, 0.5617], ["O", "1a", 0.4412, 0.2156, 0.8315], ["O", "1a", 0.4418, 0.6388, 0.7702], ["O", "1a", 0.4416, 0.2135, 0.2775], ["O", "1a", 0.4491, 0.635, 0.31], ["O", "1a", 0.4851, 0.2111, 0.0662], ["O", "1a", 0.4971, 0.6306, 0.5136], ["O", "1a", 0.5064, 0.2109, 0.5505], ["O", "1a", 0.4972, 0.6312, 0.0676], ["O", "1a", 0.6316, 0.6104, 0.654], ["O", "1a", 0.6523, 0.2819, 0.4061], ["O", "1a", 0.6679, 0.4193, 0.9464], ["O", "1a", 0.688, 0.5487, 0.8032], ["O", "1a", 0.6949, 0.5412, 0.3118], ["O", "1a", 0.7013, 0.7568, 0.199], ["O", "1a", 0.745, 0.5386, 0.5175], ["O", "1a", 0.7402, 0.5415, 0.0963], ["O", "1a", 0.7785, 0.3016, 0.8231], ["O", "1a", 0.7773, 0.3012, 0.2589], ["O", "1a", 0.7818, 0.8722, 0.3495], ["O", "1a", 0.7856, 0.8755, 0.7617], ["O", "1a", 0.8205, 0.2984, 0.0471], ["O", "1a", 0.8295, 0.8675, 0.5543], ["O", "1a", 0.846, 0.2975, 0.5306], ["O", "1a", 0.8381, 0.8753, 0.0582], ["O", "1a", 0.9315, 0.9543, 0.9072], ["O", "1a", 0.9445, 0.3661, 0.6842], ["O", "1a", 1.0069, 0.212, 0.3185]], "relaxed_in": "r²SCAN", "starting_structure": "a calculated one from the Materials Project"}, "values": {"filled_shells": {"Si 3p": {"electrons_per_atom": 0.9, "centre_eV": -4.56, "lower_mark_eV": -6.8, "upper_mark_eV": -1.8}, "O 2p": {"electrons_per_atom": 5.2, "centre_eV": -2.68, "lower_mark_eV": -6.7, "upper_mark_eV": -0.5}}, "shares_within_0.3_eV_of_the_valence_band_top_percent": {"O 2p": 98, "Si 3p": 1, "the rest": 1}, "shares_within_0.3_eV_of_the_conduction_band_bottom_percent": {"Si 3p": 6, "O 2p": 2, "the rest": 91}, "shares_of_the_highest_filled_state_percent": {"O 2p": 99, "the rest": 1}, "shares_of_the_lowest_empty_state_percent": {"O 2p": 2, "the rest": 98}}, "ground_state": {"method": "r²SCAN", "program": "our DFT code", "energy_above_hull_meV_per_atom": 7, "magnetic_order": "none"}, "notes_on_the_results": {"notes": ["The rest of the states lies in shells that aren't named, such as most elements' outer s, or in no orbital, as between the atoms. At the conduction-band bottom it is so large that the named shells are a poor description.", "The remaining notes are on the crystal's structure and ground state.", "The crystal lies 7 meV per atom above another structure of this formula, a measured one (COD 9005017) in space group P3_221."]}, "run_times": {"this_property": ["Our DFT code, r²SCAN single point with density of states (72 atoms, 48 k-points, 256-point k-mesh for the density of states): 17 min on 16 vCPUs (AMD EPYC)."]}}